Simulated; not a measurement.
{"formula": "Tl2PbMnCl6", "space_group": "P-1", "property": "orbital make-up of the electronic states", "method": {"name": "r²SCAN+U+rVV10 (U = 1.7 eV on Mn), with Löwdin's projections of the states", "program": "our DFT code", "known_error": "In our tests on eleven compounds of Cr to Ni, VASP's U, which acts on other orbitals than our DFT code's, gave the d states 1 to 9 points more of the valence edge, in one made the lowest empty state another band's, and moved the d states' centre up by up to 0.4 eV and the anion's p down by up to 0.6 in the five where those were compared, while another choice of orbitals often changes a share by 10 to 60% of itself."}, "notes": ["Our DFT code projects the states on free atoms' orbitals, made orthogonal by Löwdin's method, and our own script averages over energy, so counts and shares are approximate.", "A shell's centre is the mean energy of the middle 80% of its filled states, over all its element's atoms, and its marks are the means around their 10% and 90% points. Its count includes its share of the bonds, so a formally empty shell has one too.", "Energies are from the valence-band top, and states are counted down to −12 eV, or −17 for Tl 6s, Tl 6p, Pb 6s, Pb 6p and Cl 3p. A shell may have gaps between its marks, so its centre is a mean and needn't be a level. Weight in a distant band can pull a mark far out, and the centre too.", "The U lowers the filled states of the shell that it acts on and raises the empty ones, so these figures depend on its size.", "The shares of the highest filled and the lowest empty state are means over any states that are degenerate with them. Those within 0.3 eV can differ, since a flatter band nearby can outweigh that state.", "The rest of the states lies in shells that aren't named, such as most elements' outer s, or in no orbital, as between the atoms. Most metals' empty p shells aren't projected on, so their neighbours' counts and shares take in part of that weight.", "These states are calculated without spin–orbit coupling, which would split Pb 6p and Tl 6p.", "The remaining notes are on the crystal's structure and ground state.", "In our tests on five chlorides and bromides, the gap in r²SCAN with a U was up to 1.5 eV too narrow.", "With spin–orbit coupling a gap in r²SCAN+U+rVV10 is usually too narrow, so it needn't be nearer the real one than the gap without.", "r²SCAN+U+rVV10 can choose the wrong magnetic order, or give one to a crystal that really has none."], "structure": {"cell": {"a": 7.241, "b": 7.288, "c": 7.321, "alpha": 90.54, "beta": 117.69, "gamma": 119.36}, "sites": [["Tl", "2i", 0.4984, 0.26, 0.7284], ["Pb", "1a", 0, 0, 0], ["Mn", "1g", 0, 0.5, 0.5], ["Cl", "2i", 0.0206, 0.8099, 0.3416], ["Cl", "2i", 0.0545, 0.6936, 0.8244], ["Cl", "2i", 0.4731, 0.6911, 0.6965]], "relaxed_in": "r²SCAN+U+rVV10 (U = 1.7 eV on Mn)", "starting_structure": "a calculated one from the Alexandria database"}, "values": {"filled_shells": {"Tl 6s": {"electrons_per_atom": 2.0, "centre_eV": -3.47, "lower_mark_eV": -4.7, "upper_mark_eV": -0.9}, "Tl 6p": {"electrons_per_atom": 0.7, "centre_eV": null, "lower_mark_eV": null, "upper_mark_eV": -1.7}, "Pb 6s": {"electrons_per_atom": 2.0, "centre_eV": -6.23, "lower_mark_eV": -8.2, "upper_mark_eV": -0.8}, "Pb 6p": {"electrons_per_atom": 1.3, "centre_eV": null, "lower_mark_eV": null, "upper_mark_eV": -1.7}, "Mn 3d": {"electrons_per_atom": 5.2, "centre_eV": -2.9, "lower_mark_eV": -4.2, "upper_mark_eV": -0.8}, "Cl 3p": {"electrons_per_atom": 5.5, "centre_eV": -2.3, "lower_mark_eV": -4.1, "upper_mark_eV": -1.0}}, "shares_within_0.3_eV_of_the_valence_band_top_percent": {"Cl 3p": 61, "Mn 3d": 23, "Pb 6s": 11, "Pb 6p": 2, "Tl 6s": 1, "the rest": 2}, "shares_within_0.3_eV_of_the_conduction_band_bottom_percent": {"Tl 6p": 37, "Pb 6p": 32, "Mn 3d": 8, "Cl 3p": 7, "Tl 6s": 1, "the rest": 16}, "shares_of_the_highest_filled_state_percent": {"Cl 3p": 62, "Mn 3d": 22, "Pb 6s": 12, "Pb 6p": 2, "Tl 6s": 1, "the rest": 2}, "shares_of_the_lowest_empty_state_percent": {"Pb 6p": 36, "Tl 6p": 31, "Mn 3d": 7, "Cl 3p": 6, "Tl 6s": 2, "the rest": 17}}, "ground_state": {"method": "r²SCAN+U+rVV10", "program": "our DFT code", "energy_above_hull_meV_per_atom": 42, "magnetic_order": "antiferromagnetic"}, "notes_on_the_results": {"notes": ["Part of Tl 6p lies far down, among the s bands, which pull its lower mark down to −14.8 eV, and can pull its centre too, which comes out at −4.99 eV, so neither is given as a value.", "Part of Pb 6p lies far down, among the s bands, which pull its lower mark down to −14.6 eV, and can pull its centre too, which comes out at −5.22 eV, so neither is given as a value."]}, "run_times": {"this_property": ["Our DFT code, r²SCAN+U+rVV10 single point with density of states (20 atoms, 48 k-points, 405-point k-mesh for the density of states, spin-polarised): 3.6 min on 16 vCPUs (Intel Xeon)."]}}